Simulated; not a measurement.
{"series": "The resistivity of foreign atoms on the Os site of Os2Al3", "what_changes": "the foreign element", "about": "These values are gathered from the members' own records, and the series may have further members that aren't given here. A pair of members is compared in the methods that have both. The methods disagree on it if two put it in opposite orders, each by more than any stated margin, and it's otherwise too close to tell if one is within that margin. Signs are counted likewise. A percentage is null where the mean size is within the margin. Agreement between methods doesn't show that they're right.", "quantities": [{"quantity": "the added resistivity in the dilute limit, in µΩ·cm per at.%, as a mean over directions", "methods_and_checks": ["The cold residual resistivity of a lone relaxed defect, by plane-wave PAW DFT, with no spin–orbit coupling. This method passed its lab check on elemental metals. The main method differed from the measured residual resistivities of 67 solutes and vacancies, in 12 elemental metals, by 30% on average, where our limit for passing is 35%. The 6 vacancies were off by a factor of 1.6 on average (5 too high), and the 12 solutes in cobalt by a factor of 1.6 on average (11 too low). The worst was a magnetic solute, too low by a factor of 4.9 in r²SCAN, but within a quarter in three other functionals. The main method differed from 6 less certain values, among them Ru's only two, by a factor of 2.3 on average. We found no measurement for Rh, Ir or a compound."], "members": [{"member": "N bound to a vacancy on the Os site", "note": "Spin–orbit coupling, which these values lack, raises the small cell's by 30%.", "r²SCAN": 66.6, "PBEsol": 62.9, "RPBE": 65.0, "LAK": 70.0}, {"member": "O bound to a vacancy on the Os site", "note": "Spin–orbit coupling, which these values lack, raises the small cell's by 32%.", "r²SCAN": 51.3, "PBEsol": 47.3, "RPBE": 49.0, "LAK": 54.6}, {"member": "Cl bound to a vacancy on the Os site", "note": "Spin–orbit coupling, which these values lack, raises the small cell's by 30%.", "r²SCAN": 65.8, "PBEsol": 60.1, "RPBE": 62.0, "LAK": 69.6}], "agreement": {"margin": 0.1, "all methods": {"on_each_member's_sign": {"agree": 3, "disagree": 0}, "on_each_pair's_order": {"agree": 3, "disagree": 0}}, "PBEsol against r²SCAN": {"on_each_member's_sign": {"agree": 3, "disagree": 0}, "on_each_pair's_order": {"agree": 3, "disagree": 0}, "mean_difference": -4.47, "mean_absolute_difference_as_percent_of_the_mean_size": 7.3, "mean_absolute_difference_in_changes_between_members_as_percent_of_their_mean_size": 13.1}, "RPBE against r²SCAN": {"on_each_member's_sign": {"agree": 3, "disagree": 0}, "on_each_pair's_order": {"agree": 3, "disagree": 0}, "mean_difference": -2.57, "mean_absolute_difference_as_percent_of_the_mean_size": 4.2, "mean_absolute_difference_in_changes_between_members_as_percent_of_their_mean_size": 14.4}, "LAK against r²SCAN": {"on_each_member's_sign": {"agree": 3, "disagree": 0}, "on_each_pair's_order": {"agree": 3, "disagree": 0}, "mean_difference": 3.5, "mean_absolute_difference_as_percent_of_the_mean_size": 5.7, "mean_absolute_difference_in_changes_between_members_as_percent_of_their_mean_size": 3.3}}}]}